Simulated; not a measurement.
{"material": "P-6m2 MoP(0001) on P6₂22 NbGe₂(0001)", "family": "joints between two conductors", "design": {"substrate": "NbGe2", "film": "MoP", "fit": 1}, "method": "One abrupt interface between two stoichiometric slabs in vacuum, at 0 K, with the film strained to the substrate. Each crystal was relaxed beforehand in r²SCAN+rVV10 in VASP. The learned potential PET-MAD ranked its faces and endings, and with D3 chose the arrangement, and but for a ferromagnet set the film's thinning and inner displacements and each slab's far face, which DFT holds as they are. r²SCAN+rVV10 in our DFT code (PAW, 480 eV, dipole correction) relaxed up to 6 Å on each side of the interface, and the same atoms of each slab alone, for up to three pairs of endings. The values are those of the pair with the highest work of separation less what its two cuts cost in the potential.", "check_against_measurements": {"summary": "The works were compared with published values for 30 pairs. The 6 pairs of solid elements, whose values rest on estimated surface energies, were 0.27 J/m² off (root mean square), but the 24 of a metal on a carbide, nitride or boride, mostly measured as liquid drops and then raised by 28% (the median by which the solid metals' calculated surface energies exceed their liquids' measured surface tensions), were 1.3 J/m² too high on average, and their differences hardly beat predicting none (1.15 against 1.26 J/m²). The work functions of 41 faces, nearly all of elements, were 0.31 eV off, and 0.11 eV too low on average. Works between other compounds, and the distance, are unchecked. About a fifth of the library was added after this comparison: most of its magnets, ordered alloys and semimetals, every crystal of over 24 atoms, and those with Pr, Nd or a noble gas.", "properties": {"work of separation": {"bar": "missed, with an error in a change of 1.18 J/m², against a bar of 0.45 and 1.44 for predicting no change", "least_change_taken_as_resolved": "1.45 J/m²"}, "contact potential": {"bar": "missed, with an error in a change of 0.41 eV, against a bar of 0.30 and 0.82 for predicting no change", "least_change_taken_as_resolved": "0.45 eV"}}}, "warnings": ["Nothing tests whether the two crystals would react, or whether this interface could be grown. Other faces, endings or oxygen contents can give very different values."], "substrate": {"formula": "NbGe2", "space_group": "P6_222", "lattice_lengths_A": [4.957, 4.957, 6.768], "face": "(0001)", "cells_in_the_ending": 1, "outer_planes_before_relaxing": "NbGe₂, NbGe₂ at 2.3 Å", "bare_work_function_eV": 4.31}, "film": {"formula": "MoP", "space_group": "P-6m2", "lattice_lengths_A": [3.229, 3.229, 3.18], "face": "(0001)", "cells_in_the_ending": 1, "outer_planes_before_relaxing": "Mo, P at 1.6 Å", "bare_work_function_eV": 4.23}, "fit": "7 cells of MoP(0001) on 3 of NbGe₂(0001), with [41-50] along [1-100], in 63.8 Å² and 110 atoms; the film is strained by +0.5% and +0.5% in the plane and −0.1% along its normal", "values": {"work_of_separation_J_per_m2": 4.76, "shortest_distance_across_A": 2.46, "contact_potential_eV": -0.07}, "standard_errors": {}, "definitions": {"work_of_separation_J_per_m2": "The energy to part the interface into two relaxed slabs, with the film still strained.", "shortest_distance_across_A": "The shortest distance between an atom of the substrate and one of the film.", "contact_potential_eV": "The film's work function less the substrate's, on the bare faces that join."}, "search": ["the learned potential PET-MAD, with D3's dispersion, relaxed 32 placings of 2 pairs of endings, and has a work of separation of 4.90 J/m² for this one", "NbGe₂ ends, before relaxing and in one cell of its face, in NbGe₂, NbGe₂ at 2.3 Å", "MoP ends, before relaxing and in one cell of its face, in Mo, P at 1.6 Å"], "other_endings": [], "bonding": "shortest distance across 2.46 Å (Mo–Ge, the film's atom first); contacts within 1.17 times their covalent radii and 0.7 Å of both atoms' shortest: Mo–Ge 20.4 per nm² at 2.46–2.92 Å, Mo–Nb 9.4 per nm² at 2.63–3.00 Å", "structure": {"cell_A": [[0.0, 8.586, 0.0], [-7.435, -4.293, 0.0], [0.0, 0.0, 38.4]], "symbols": "Nb Ge Ge Nb Ge Ge Nb Ge Ge Nb Ge Ge Nb Ge Ge Nb Ge Ge Nb Ge Ge Nb Ge Ge Nb Ge Ge Nb Ge Ge Nb Ge Ge Nb Ge Ge Nb Ge Ge Nb Ge Ge Nb Ge Ge Nb Ge Ge Nb Ge Ge Nb Ge Ge P Mo P Mo P Mo P Mo P Mo P Mo P Mo P Mo P Mo P Mo P Mo P Mo P Mo P Mo P Mo P Mo P Mo P Mo P Mo P Mo P Mo P Mo P Mo P Mo P Mo P Mo P Mo P Mo", "substrate_atoms": 54, "positions_from_the_learned_potential_A": [[-4.96, 4.29, 7.11], [-2.5, 2.82, 6.88], [-4.95, 1.47, 6.89], [-3.72, 2.15, 9.26], [-6.25, 3.57, 9.21], [-1.2, 0.72, 9.21], [-1.24, 2.15, 11.48], [-3.69, 3.59, 11.48], [-3.74, 0.7, 11.48], [-4.96, 4.29, 13.74], [-2.45, 2.9, 13.72], [-4.98, 1.39, 13.72], [-3.74, 2.19, 15.9], [-6.25, 3.59, 16.0], [-1.21, 0.72, 15.97], [-1.33, 2.2, 18.19], [-3.92, 3.36, 18.36], [-3.68, 0.67, 17.94], [-7.43, 0.0, 7.11], [-4.98, -1.47, 6.88], [-7.43, -2.82, 6.89], [-6.2, -2.15, 9.26], [-1.29, 3.57, 9.21], [-3.68, 5.01, 9.21], [-3.72, 6.44, 11.48], [-6.17, -0.7, 11.48], [-6.22, 4.99, 11.48], [-0.01, 4.28, 13.72], [-4.98, -1.43, 13.71], [-0.0, 1.4, 13.73], [-6.19, -2.18, 16.0], [-1.25, 3.62, 16.0], [-3.71, 4.93, 16.06], [-3.54, 6.5, 18.2], [-5.98, -0.84, 18.35], [-6.17, -3.49, 18.44], [-2.48, 0.0, 7.11], [-0.02, 7.12, 6.88], [-2.47, 5.76, 6.89], [-1.24, 6.44, 9.26], [-3.77, -0.72, 9.21], [-6.15, 0.72, 9.21], [-6.2, 2.15, 11.48], [-1.21, 7.88, 11.48], [-1.26, 4.99, 11.48], [-2.47, 0.0, 13.73], [-0.0, 7.17, 13.75], [-2.48, 5.69, 13.76], [-1.23, 6.43, 16.03], [-3.71, -0.78, 15.89], [-6.18, 0.64, 15.96], [-6.23, 1.99, 18.16], [-1.19, -0.56, 18.39], [-1.24, 5.04, 18.45], [-3.37, -1.13, 31.52], [-3.73, 0.71, 29.94], [-3.37, -1.13, 28.36], [-3.73, 0.71, 26.77], [-3.38, -1.12, 25.18], [-3.73, 0.72, 23.6], [-3.4, -1.1, 21.96], [-3.73, 0.7, 20.42], [-0.19, 8.07, 31.52], [-0.54, 1.32, 29.94], [-0.19, 8.07, 28.36], [-0.54, 1.32, 26.77], [-0.18, 8.07, 25.18], [-0.56, 1.32, 23.61], [-0.18, 8.03, 22.01], [-0.47, 1.22, 20.48], [-1.25, 5.0, 31.52], [-1.6, 6.84, 29.94], [-1.25, 5.0, 28.36], [-1.61, 6.84, 26.77], [-1.25, 5.0, 25.18], [-1.61, 6.85, 23.62], [-1.25, 5.0, 22.03], [-1.64, 6.79, 20.53], [-4.44, 4.39, 31.52], [-4.79, -2.36, 29.94], [-4.44, 4.39, 28.36], [-4.79, -2.36, 26.77], [-4.44, 4.39, 25.18], [-4.8, -2.34, 23.62], [-4.4, 4.4, 21.98], [-4.86, -2.34, 20.5], [-5.5, 1.32, 31.52], [-5.85, 3.16, 29.94], [-5.5, 1.32, 28.36], [-5.85, 3.16, 26.77], [-5.5, 1.33, 25.18], [-5.83, 3.16, 23.6], [-5.49, 1.34, 21.9], [-5.81, 3.28, 20.44], [-6.56, -1.75, 31.52], [-6.91, 0.09, 29.94], [-6.56, -1.74, 28.36], [-6.92, 0.1, 26.77], [-6.57, -1.74, 25.18], [-6.91, 0.11, 23.6], [-6.6, -1.71, 21.98], [-6.99, 0.14, 20.43], [-2.31, 1.93, 31.52], [-2.67, 3.77, 29.94], [-2.31, 1.94, 28.36], [-2.67, 3.78, 26.77], [-2.32, 1.93, 25.18], [-2.67, 3.76, 23.6], [-2.31, 1.92, 21.9], [-2.6, 3.84, 20.42]], "relaxed_positions_A": [[-4.96, 4.29, 7.11], [-2.5, 2.82, 6.88], [-4.95, 1.47, 6.89], [-3.72, 2.15, 9.26], [-6.25, 3.57, 9.21], [-1.2, 0.72, 9.21], [-1.24, 2.15, 11.48], [-3.69, 3.59, 11.48], [-3.74, 0.7, 11.48], [-4.96, 4.29, 13.77], [-2.46, 2.9, 13.73], [-4.99, 1.4, 13.72], [-3.74, 2.18, 15.92], [-6.26, 3.6, 16.03], [-1.2, 0.74, 15.99], [-1.34, 2.22, 18.23], [-3.92, 3.41, 18.35], [-3.7, 0.7, 18.02], [-7.43, 0.0, 7.11], [-4.98, -1.47, 6.88], [-7.43, -2.82, 6.89], [-6.2, -2.15, 9.26], [-1.29, 3.57, 9.21], [-3.68, 5.01, 9.21], [-3.72, 6.44, 11.48], [-6.17, -0.7, 11.48], [-6.22, 4.99, 11.48], [-0.01, 4.28, 13.73], [-4.97, -1.42, 13.72], [-0.0, 1.41, 13.74], [-6.19, -2.16, 16.01], [-1.27, 3.62, 16.0], [-3.68, 4.96, 16.06], [-3.58, 6.49, 18.23], [-6.06, -0.85, 18.34], [-6.17, -3.52, 18.45], [-2.48, 0.0, 7.11], [-0.02, 7.12, 6.88], [-2.47, 5.76, 6.89], [-1.24, 6.44, 9.26], [-3.77, -0.72, 9.21], [-6.15, 0.72, 9.21], [-6.2, 2.15, 11.48], [-1.21, 7.88, 11.48], [-1.26, 4.99, 11.48], [-2.48, 0.01, 13.75], [-0.0, 7.18, 13.76], [-2.49, 5.71, 13.77], [-1.22, 6.44, 16.06], [-3.75, -0.74, 15.93], [-6.17, 0.65, 15.97], [-6.25, 2.02, 18.21], [-1.24, -0.57, 18.38], [-1.25, 5.05, 18.48], [-3.35, -1.14, 31.53], [-3.71, 0.7, 29.95], [-3.35, -1.14, 28.36], [-3.71, 0.7, 26.78], [-3.36, -1.13, 25.2], [-3.71, 0.71, 23.62], [-3.4, -1.13, 22.01], [-3.69, 0.7, 20.47], [-0.17, 8.06, 31.53], [-0.52, 1.31, 29.95], [-0.17, 8.06, 28.36], [-0.52, 1.31, 26.78], [-0.16, 8.06, 25.19], [-0.54, 1.31, 23.61], [-0.16, 8.0, 22.03], [-0.45, 1.18, 20.47], [-1.23, 4.99, 31.53], [-1.58, 6.83, 29.95], [-1.23, 4.99, 28.36], [-1.58, 6.83, 26.78], [-1.23, 4.99, 25.19], [-1.59, 6.83, 23.63], [-1.23, 4.99, 22.02], [-1.66, 6.8, 20.51], [-4.41, 4.38, 31.53], [-4.77, -2.37, 29.95], [-4.41, 4.38, 28.36], [-4.77, -2.37, 26.78], [-4.41, 4.38, 25.2], [-4.78, -2.35, 23.63], [-4.37, 4.4, 22.04], [-4.86, -2.38, 20.52], [-5.48, 1.31, 31.53], [-5.83, 3.15, 29.95], [-5.48, 1.31, 28.36], [-5.83, 3.15, 26.78], [-5.47, 1.31, 25.2], [-5.8, 3.15, 23.62], [-5.46, 1.33, 21.95], [-5.73, 3.26, 20.47], [-6.54, -1.75, 31.53], [-6.89, 0.09, 29.95], [-6.54, -1.75, 28.36], [-6.89, 0.09, 26.78], [-6.55, -1.75, 25.2], [-6.88, 0.1, 23.6], [-6.59, -1.73, 22.01], [-6.93, 0.15, 20.42], [-2.29, 1.93, 31.53], [-2.64, 3.77, 29.95], [-2.29, 1.93, 28.36], [-2.65, 3.77, 26.78], [-2.3, 1.92, 25.2], [-2.62, 3.75, 23.6], [-2.27, 1.91, 21.95], [-2.6, 3.78, 20.42]], "largest_force_eV_per_A": 0.027}, "run_times": ["structure search with the learned potential PET-MAD and D3 (110 atoms): 152 s on 16 vCPUs (AMD EPYC).", "r²SCAN+rVV10 relaxation of a slab in our DFT code, 3 runs (54 to 110 atoms): 34 to 163 s each on 16 vCPUs (AMD EPYC, Intel Xeon).", "r²SCAN+rVV10 single point of a slab in our DFT code, 3 runs (54 to 110 atoms): 24 to 145 s each on 16 vCPUs (AMD EPYC)."]}